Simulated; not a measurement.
{"formula": "ZrSi", "space_group": "Pnma", "property": "Seebeck coefficient against doping and temperature", "of": {"carriers": "electrons"}, "method": {"name": "Boltzmann equation at a constant relaxation time, on r²SCAN's bands with spin–orbit coupling", "program": "The DFT code and BoltzTraP2 26.3.1", "known_error": "In our tests on six undoped semimetals at 300 K, it had the wrong sign in four, and missed the measured coefficients by 9 to 177 μV/K. In later tests with the DFT code on ScAs and WSi₂, whose bands overlap by over 1 eV, it had the right signs, and missed their small coefficients by up to 7 μV/K. Our only test on a doped crystal whose bands overlap by over 0.1 eV in r²SCAN was Cu₃SbSe₄, which is really a semiconductor, and there it missed measured coefficients by up to 340 μV/K."}, "notes": ["BoltzTraP2 interpolated the bands from 832 k-points that symmetry leaves distinct, and misses further points near the edges by about 14 meV.", "Each mass is that of one parabolic band with as many electrons and the same conductivity or Seebeck coefficient. Those are of the electrons alone, and count the undoped crystal's own among them.", "The values without an axis are for grains of all orientations side by side.", "While one sign of carrier conducts, the coefficient depends on how the relaxation time changes with energy, and not on its length. The second set of values has scattering in proportion to the density of states, which in doped crystals missed measurements by more, nearly always falling short, and sometimes had the wrong sign. Among undoped semimetals it had the measured sign in CoSi, NbP, NbAs, TaAs and ScAs, but on r²SCAN's bands not in Fe₂VAl.", "Doping only moves the Fermi level in the static crystal's bands, which is crude at 10²¹ per cm³. Phonon drag and polarons are left out, and whether the crystal can be so doped or so heated isn't calculated."], "caution": "Some of these results are doubtful; see the notes after them.", "values": {"seebeck_coefficient_microvolt_per_K": null}, "structure": {"cell": {"a": 7.006, "b": 3.794, "c": 5.317}, "sites": [["Zr", "4c", 0.1755, 0.25, 0.125], ["Si", "4c", 0.0428, 0.25, 0.637]], "relaxed_in": "r²SCAN", "starting_structure": "a calculated one from the Materials Project"}, "ground_state": {"method": "r²SCAN", "program": "dft", "energy_above_hull_meV_per_atom": 0, "magnetic_order": "none"}, "notes_on_the_results": {"notes": ["The interpolation misses further points near the edges by about 14 meV, which is more than our check allows. So the figures are only a guide, and aren't counted as this crystal's values.", "The undoped crystal's own electrons and holes change the coefficient by 10 μV/K or more up to 10²¹ per cm³ at 300 K, up to 10²¹ at 600 K and up to 10²¹ at 900 K, and the second set's often at heavier doping and lower temperature too. Those values hang on the overlap, and on giving electrons and holes the same relaxation time.", "The bands have an overlap of 0.63 eV, against an overlap of 0.66 eV without spin–orbit coupling. A narrow gap or an overlap can change much with the method, and these results with it.", "Within 0.3 eV of their bottom, the conduction bands have minima at a point near k = (0, 0.48, 0.43) (2 valleys), at a point near k = (0, 0.5, 0.43) (2 valleys, 0.06 eV higher), at a point near k = (0.25, 0.08, 0.22) (8 valleys, 0.11 eV higher) and at a point near k = (0.22, 0.11, 0.03) (4 valleys, 0.26 eV higher). Here k is in the reciprocal axes of the conventional cell. Valleys with a barrier of under 15 meV between them count as one.", "If the real crystal has a gap, even HSE06 may leave it too narrow or closed, since the structure was relaxed without one, which can move the bonds that set it.", "The undoped values hang on the overlap, and the coefficient above all on the assumption that electrons and holes have the same relaxation time.", "The highest power factor is sought among the dopings of 10¹⁷ to 10²¹ per cm³ that give the coefficient the carriers' own sign, and leave the Fermi level within 0.5 eV of the overlap. At 300, 600 and 900 K it is still rising at one of those limits. At 300, 600 and 900 K its coefficient is under 100 μV/K in size, so the carriers' own conduction of heat would leave a poor thermoelectric."]}, "run_times": {"this_property": ["r²SCAN+SOC single point with band energies, 4 runs (8 atoms, 360 k-points): from 21 s (bands at 60 k-points) to 37 s (bands at 266 k-points) on 16 vCPUs (AMD EPYC), summing to 1.9 min.", "BoltzTraP2, band interpolation and Boltzmann transport (8 atoms, 11 bands, 832 irreducible k-points): 31 s on 4 vCPUs (AMD EPYC).", "BoltzTraP2, band interpolation and search for valleys (8 atoms, 11 bands, 832 irreducible k-points): 26 s on 4 vCPUs (AMD EPYC).", "Together these used 34 vCPU-minutes."]}}